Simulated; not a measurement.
{"formula": "Rb2CrPu3O12", "space_group": "C2/m", "property": "relaxed structure and formation energy", "method": {"name": "r²SCAN+U (U = 1 eV on Cr and 1 eV on Pu)", "program": "dft", "known_error": "On 18 oxides and halides of Np and Pu in our tests, each left out of the fit of its elements' energies, it missed measured formation enthalpies by 0.04 eV per atom on average, but, partly against estimated enthalpies, it put some halides 0.05 to 0.27 too low."}, "notes": ["A learned potential took the relaxation's first steps, and DFT finished it. No distortion of lower symmetry was looked for, except any that an order of spins or orbitals brings, so the crystal may be unstable against one.", "The values with spin–orbit coupling rest on a further run, with no atom moved and the spins started along c. All the others leave it out.", "The hull is built from a list of measured and predicted phases of these elements, in the same method. Most of those were relaxed by a learned potential and then loosely by DFT, which in a few left the potential's cell as it was.", "The energies of the metals with a U, and of O₂, F₂ and Cl₂, each have a shift that is fitted to measured formation enthalpies.", "The density takes Pu's mass number as 244.", "A label such as Pu1 counts that element's sites, in the structure's order.", "The formation energy is relative to bcc Rb, Cr's fitted energy, Pu's fitted energy and O₂'s fitted energy.", "Our list of phases has no other structure of this formula, so none was compared.", "The moments on plutonium are the spins alone, without the orbital moment, which opposes the spin and is usually as large or larger. The real moments on plutonium, and their order, may be quite different, or they may vanish.", "Plutonium has no stable isotope, so this crystal is radioactive.", "The formation energy isn't corrected for spin–orbit coupling.", "In our tests on oxides, the gap in r²SCAN with a U missed measured ones by 0.5 eV on average, and was about as often too wide as too narrow.", "With spin–orbit coupling a gap in r²SCAN+U is usually too narrow, so it needn't be nearer the real one than the gap without.", "r²SCAN+U can choose the wrong magnetic order, or give one to a crystal that really has none.", "With a U, an order of the d orbitals can distort a crystal far more than it really does."], "caution": "Some of these results are doubtful; see the notes after them.", "values": {"formation_energy_eV_per_atom": -2.405, "energy_above_hull_meV_per_atom": 212, "band_gap_eV": 0.97, "gap_is_direct": true, "least_direct_gap_eV": 0.97, "density_g_per_cm3": 6.27, "volume_Å3_per_atom": 16.87, "magnetic_order": "ferromagnetic", "kind_of_order_is_decided_in_this_method": true, "net_moment_μB_per_formula_unit": 8.0, "band_gap_with_spin_orbit_eV": 0.71, "dimensions_of_bonding": 3, "is_polar": false, "nearest_neighbours_Å": {"Pu–O": 1.89, "Cr–O": 1.93, "Rb–O": 3.22}, "neighbours": {"Rb": "9 O at 3.22 to 3.42 Å [6 more O at 3.89 to 3.98 Å]", "Cr": "6 O (4 at 1.93 and 2 at 1.97 Å) [CrO₆ octahedron, angles 87 to 93°]", "Pu1": "6 O (2 at 1.89 and 4 at 2.28 Å, the nearest two 180° apart) [PuO₆ octahedron, uneven bonds, angles 87 to 93°]", "Pu2": "6 O (2 at 1.94, 2 at 1.96 and 2 at 2.11 Å) [PuO₆ octahedron]", "O1 and O3": "1 Pu at 1.89 to 1.94 Å, 1 Cr at 1.93 to 1.97 Å and 1 Rb at 3.27 to 3.36 Å", "O2": "2 Pu at 2.11 Å (136° apart) and 2 Rb at 3.22 and 3.29 Å", "O4": "2 Pu at 1.96 and 2.28 Å (133° apart) and 2 Rb at 3.31 and 3.42 Å"}, "shortest_distances_of_other_pairs_Å": {"Cr–Pu": 3.6, "Pu–Pu": 3.9}, "lowest_mixture_of_other_formulas": [{"formula": "PuO2", "space_group": "Fm-3m", "share_of_atoms": 0.5, "formation_energy_eV_per_atom": -3.613, "structure_is_from": "the Materials Project"}, {"formula": "Rb2CrO4", "space_group": "Pnma", "share_of_atoms": 0.389, "formation_energy_eV_per_atom": -2.085, "structure_is_from": "the Materials Project"}, {"formula": "O2", "share_of_atoms": 0.111}], "energy_above_that_mixture_meV_per_atom": 212}, "structure": {"cell": {"a": 12.468, "b": 7.839, "c": 7.204, "beta": 120.37}, "sites": [["Rb", "4i", 0.373, 0, 0.6503], ["Cr", "2a", 0, 0, 0], ["Pu", "2c", 0, 0, 0.5], ["Pu", "4e", 0.25, 0.25, 0], ["O", "4i", 0.0643, 0, 0.312], ["O", "4i", 0.3225, 0, 0.0465], ["O", "8j", 0.1184, 0.1796, 0.0524], ["O", "8j", 0.1442, 0.2045, 0.6919]], "relaxed_in": "r²SCAN+U (U = 1 eV on Cr and 1 eV on Pu)", "before_relaxation": {"source": "a calculated one from the Alexandria database", "space_group": "R-3m", "cell": {"a": 7.833, "c": 17.612}, "sites": [["Rb", "6c", 0, 0, 0.3686], ["Cr", "3a", 0, 0, 0], ["Pu", "9d", 0.5, 0, 0.5], ["O", "18h", 0.1229, 0.8771, 0.938], ["O", "18h", 0.1273, 0.8727, 0.1953]]}}, "notes_on_the_results": {"notes": ["The crystal's relaxation began in space group R-3m with 18 atoms in the primitive cell, and didn't keep that symmetry.", "Through its 6 O, Cr shares corners with 6 Pu. Through its 6 O, each Pu shares corners with 2 Cr and 4 Pu (Pu–O–Pu 133 to 136°). That count leaves out Rb.", "The gap depends on the magnetic order: on the k-points of the final runs in r²SCAN+U, an order with opposed spins at +9.4 meV per Cr or Pu atom has a gap about 0.4 eV wider than the given order's.", "Occupations of the d and f shells' natural orbitals, out of 1 for each spin, with U = 1 eV on Cr and 1 eV on Pu: Cr, majority 0.95, 0.94, 0.93, 0.32, 0.30 and minority 0.26, 0.25, 0.10 × 3; Pu1, majority 0.99, 0.98, 0.97, 0.59, 0.29, 0.23, 0.10 and minority 0.34, 0.16, 0.15, 0.07, 0.05, 0.03, 0.00; Pu2, majority 0.99, 0.57, 0.56, 0.41, 0.31, 0.26, 0.22 and minority 0.38, 0.37, 0.26, 0.19, 0.17 × 2, 0.00. These 5f orbitals are found without spin–orbit coupling, which would mix them, so the real states are combinations of them.", "The electrons with a U may settle in several states, and this is the lowest that a search found in this cell. The orbitals with a U have less symmetry than the starting structure, and the atoms were free to follow.", "The band gap is direct, at the zone-boundary point k = (0, 0, 0.5). Both edges of the gap belong to the majority spin. Here k is in the reciprocal axes of the conventional cell."]}, "run_times": {"relaxation_and_ground_state": ["The learned potential PET-OMat, first guess at the structure, which DFT may not use (18 atoms): 9 s on 4 vCPUs (AMD EPYC).", "r²SCAN+U single point, 18 runs (18 atoms): from 36 s (24 k-points, spin-polarised, light settings) to 3.3 min (36 k-points, spin-polarised) on 4 vCPUs (Intel Xeon), summing to 29 min.", "r²SCAN+U single point, 13 runs (spin-polarised): from 19 s (36 atoms, 15 k-points, light settings) to 12 min (36 atoms, 80 k-points) on 16 vCPUs, summing to 20 min.", "r²SCAN+U search for the lowest filling of the orbitals, 3 runs (18 atoms, 2×2×2 k-mesh, spin-polarised, light settings): 75 s to 14 min each on 4 vCPUs (Intel Xeon), summing to 20 min.", "r²SCAN+U relaxation, 9 runs: from 2.8 min (18 atoms, 4×4×4 k-mesh, spin-polarised, 8 steps) to 13 min (36 atoms, 18 k-points, spin-polarised, 7 steps) on 16 vCPUs, summing to 57 min.", "r²SCAN+U single point with band energies, 4 runs (18 atoms, spin-polarised): from 54 s (48 k-points, bands at 15 k-points) to 2.0 min (5×5×5 k-mesh, bands at 146 k-points) on 16 vCPUs (Intel Xeon), summing to 5.5 min.", "r²SCAN+U+SOC single point with band energies, 2 runs (18 atoms, 48 k-points): 5.1 min (bands at 15 k-points) and 13 min (with a search for the band edges over many further k-points) on 16 vCPUs (Intel Xeon).", "Together these used 30 vCPU-hours."]}}